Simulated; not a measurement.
{"formula": "CeAu4Si2", "space_group": "Cmmm", "property": "electric field gradients and quadrupole couplings", "method": {"name": "r²SCAN", "program": "dft", "known_error": "These runs use the DFT code's usual PAW data, as the ground state did."}, "notes": ["The gradients are for atoms at rest. Vzz is the tensor's principal value of largest size. A coupling is the size of eQVzz/h, for the isotope's tabulated quadrupole moment Q (Stone, IAEA, INDC(NDS)-0833, 2021). A site's number counts its element's sites in the structure's order.", "Spin–orbit coupling is left out, which can move the gradients at and beside Ce and Au. In our tests it moved some heavy elements' by next to nothing, and Bi's in Bi₂Se₃ by over half.", "The gradients are those of the magnetic state, whose order, uneven filling of the orbitals or slight distortion can give a site a gradient or an asymmetry that the structure's symmetry forbids. Where it makes a site's atoms differ, the largest is given. An NQR line leaves out the hyperfine field of that order, which would split it.", "The remaining notes are on the crystal's structure and ground state.", "r²SCAN leaves the 4f electron of trivalent Ce at the Fermi level, which can make an insulator a metal. A partly filled 4f shell has several states in r²SCAN, and a calculation can end in one that is up to 0.1 eV per atom above the lowest.", "r²SCAN can give a metal moments that are too large, or that the real one lacks, and can choose the wrong order."], "caution": "Some of these results are doubtful; see the notes after them.", "values": {"sites": {"Ce": {"Vzz_1e21_V_per_m2": null}, "Au1": {"Vzz_1e21_V_per_m2": 8.62, "asymmetry": 0.09, "Vzz_axis": "along a", "isotope": "197Au", "quadrupole_coupling_size_MHz": 114, "highest_NQR_line_MHz": 57.1}, "Au2": {"Vzz_1e21_V_per_m2": -7.35, "asymmetry": 0.78, "Vzz_axis": "along a", "isotope": "197Au", "quadrupole_coupling_size_MHz": 97.2, "highest_NQR_line_MHz": 53.3}, "Si": {"Vzz_1e21_V_per_m2": 1.36, "asymmetry": 0.25}}}, "structure": {"cell": {"a": 4.385, "b": 13.661, "c": 4.396}, "sites": [["Ce", "2a", 0, 0, 0], ["Au", "4i", 0, 0.3253, 0], ["Au", "4j", 0, 0.1742, 0.5], ["Si", "4j", 0, 0.413, 0.5]], "relaxed_in": "r²SCAN", "starting_structure": "a calculated one from the Materials Project"}, "ground_state": {"method": "r²SCAN", "program": "dft", "energy_above_hull_meV_per_atom": 0, "magnetic_order": "ferromagnetic", "kind_of_order_is_decided_in_this_method": false}, "notes_on_the_results": {"notes": ["In 10²¹ V/m², Vzz comes out as −1.63 (asymmetry 0.01) at Ce. That isn't given as a value, since the f shell may be partly filled, and this calculation can't be relied on for which of its orbitals are filled.", "By Löwdin's projections in the DFT code, Au1's d orbitals hold 9.65 electrons, and dxy + dx²−y² − (dxz + dyz)/2 − dz² is −0.08, with z along the axis of Vzz; Au2's d orbitals hold 9.63 electrons, and dxy + dx²−y² − (dxz + dyz)/2 − dz² is +0.06, with z along the axis of Vzz. These counts move charge from anions to cations, so they compare only between sites with like neighbours, and to about 0.03 electron. A positive imbalance makes Vzz more positive, but uneven p orbitals, which aren't counted, often outweigh it.", "The gradient at Au1 and Au2 is less sure than the known error says. Those of linear gold(I) were 11 to 38% too small, and those of square-planar gold(III) up to 1.9 mm/s off, most of all where the measured one is near zero.", "At Si, a coarser mesh of k-points may change the gradient by up to a quarter, or by 0.04 × 10²¹ V/m² where it is small.", "The remaining notes are on the crystal's structure and ground state.", "The magnetic order is undecided, since the lowest states are too close to rank with confidence."]}, "run_times": {"this_property": ["r²SCAN single point with electric field gradients (7 atoms, 3,300 k-points, spin-polarised): 2.1 min on 16 vCPUs (Intel Xeon).", "r²SCAN single point with electric field gradients on a coarser k-mesh as a check (7 atoms, 1,536 k-points, spin-polarised): 2.5 min on 4 vCPUs (Intel Xeon).", "r²SCAN single point (7 atoms, 768 k-points, spin-polarised): 55 s on 16 vCPUs (AMD EPYC).", "Together these used 58 vCPU-minutes."]}}